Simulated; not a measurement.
{"formula": "CsTlW2O8", "space_group": "P-3m1", "property": "effective masses", "method": {"name": "r²SCAN without spin–orbit coupling or phonons, as the bare bands' conductivity masses, averaged over each edge's carriers at 300 K", "program": "The DFT code and BoltzTraP2 26.3.1"}, "notes": ["A carrier's mass is the harmonic mean over directions.", "The distance to the next band is the least at one k-point, among the states within 0.1 eV of the edge.", "A density-of-states mass gives the effective density of states at 300 K, and can lie under the conductivity mass where a band isn't parabolic.", "The remaining notes are on the crystal's structure and ground state.", "In a wide-gap oxide of Ti, V, Nb, Ta, Mo or W, the gap in r²SCAN is typically 0 to 15% below the measured edge of absorption, by our tests."], "caution": "Some of these results are doubtful; see the notes after them.", "structure": {"cell": {"a": 5.98, "c": 8.172}, "sites": [["Cs", "1a", 0, 0, 0], ["Tl", "1b", 0, 0, 0.5], ["W", "2d", "1/3", "2/3", 0.2678], ["O", "2d", "1/3", "2/3", 0.0553], ["O", "6i", 0.1689, 0.8311, 0.3345]], "relaxed_in": "r²SCAN", "starting_structure": "a calculated one from the Open Quantum Materials Database"}, "values": {"electron_mass_mₑ": 7.6, "electron_masses_by_direction_mₑ": {"in the ab plane": 6.5, "along c": 11}, "electron_density_of_states_mass_mₑ": 5.8, "effective_density_of_conduction_states_at_300_K_per_cm3": 3.5e+20, "conduction_bottom_at": "A", "distance_to_the_next_conduction_band_eV": 1.76, "hole_mass_mₑ": 4.5, "hole_masses_by_direction_mₑ": {"in the ab plane": 4.5, "along c": 4.4}, "hole_density_of_states_mass_mₑ": 15, "effective_density_of_valence_states_at_300_K_per_cm3": 1.4e+21, "valence_top_at": "M", "distance_to_the_next_valence_band_eV": 0.0}, "ground_state": {"method": "r²SCAN", "program": "dft", "energy_above_hull_meV_per_atom": 66, "magnetic_order": "none"}, "notes_on_the_results": {"notes": ["The valence band comes within 0.02 eV of its top at A too."], "on_the_method": {"known_error": "We have no test on bands as narrow as its electrons' and holes', whose masses depend strongly on the functional, and whose real carriers often hop as small polarons."}}, "run_times": {"this_property": ["r²SCAN single point with band energies, 2 runs (12 atoms, 36 k-points): 6 s (bands at 31 k-points) and 10 s (bands at 1 k-point) on 4 vCPUs.", "r²SCAN single point with band energies, 4 runs (12 atoms, 36 k-points): from 7 s to 16 s (both of those: bands at 320 k-points) on 16 vCPUs, summing to 49 s.", "BoltzTraP2, band interpolation and Boltzmann transport (12 atoms, 7 bands, 432 irreducible k-points): 5 s on 4 vCPUs (AMD EPYC).", "Together these used 14 vCPU-minutes."]}}